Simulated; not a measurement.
{"formula": "LaTi4S8", "space_group": "R-3m", "property": "electric field gradients and quadrupole couplings", "method": {"name": "r²SCAN", "program": "dft", "known_error": "In our tests on 74 crystals, none a known magnet or with a U, 83 quadrupole couplings lay typically 10% from the measured ones, but small ones can be far off, and in four salts with nearly degenerate d orbitals Fe's Mössbauer splittings were mostly 1.6 to 3 times too large."}, "notes": ["The gradients are for atoms at rest. Vzz is the tensor's principal value of largest size. A coupling is the size of eQVzz/h, for the isotope's tabulated quadrupole moment Q (Stone, IAEA, INDC(NDS)-0833, 2021). A site's number counts its element's sites in the structure's order."], "caution": "Some of these results are doubtful; see the notes after them.", "structure": {"cell": {"a": 6.908, "c": 20.499}, "sites": [["La", "3a", 0, 0, 0], ["Ti", "3b", 0, 0, 0.5], ["Ti", "9d", 0.5, 0, 0.5], ["S", "6c", 0, 0, 0.2346], ["S", "18h", 0.1635, 0.8365, 0.5702]], "relaxed_in": "r²SCAN", "starting_structure": "a calculated one from the Alexandria database"}, "values": {"sites": {"La": {"Vzz_1e21_V_per_m2": -9.65, "asymmetry": 0.0, "Vzz_axis": "along c", "isotope": "139La", "quadrupole_coupling_size_MHz": 48.1, "highest_NQR_line_MHz": 10.3}, "Ti1": {"Vzz_1e21_V_per_m2": -2.43, "asymmetry": 0.0, "isotope": "49Ti", "quadrupole_coupling_size_MHz": 14.5, "highest_NQR_line_MHz": 3.11}, "Ti2": {"Vzz_1e21_V_per_m2": -1.88, "asymmetry": 0.29, "isotope": "49Ti", "quadrupole_coupling_size_MHz": 11.2, "highest_NQR_line_MHz": 2.38}, "S1": {"Vzz_1e21_V_per_m2": -1.25, "asymmetry": 0.0, "isotope": "33S", "quadrupole_coupling_size_MHz": 2.1, "highest_NQR_line_MHz": 1.05}, "S2": {"Vzz_1e21_V_per_m2": -1.03, "asymmetry": 0.25, "isotope": "33S", "quadrupole_coupling_size_MHz": 1.72, "highest_NQR_line_MHz": 0.869}}}, "ground_state": {"method": "r²SCAN", "program": "dft", "energy_above_hull_meV_per_atom": 13, "magnetic_order": "ferromagnetic", "kind_of_order_is_decided_in_this_method": false}, "notes_on_the_results": {"notes": ["The run for the nuclei lost most of the crystal's weak moments, so its values aren't those of the magnetic state.", "At Ti1, Ti2, S1 and S2, a coarser mesh of k-points may change the gradient by up to a quarter, or by 0.04 × 10²¹ V/m² where it is small.", "The remaining notes are on the crystal's structure and ground state.", "The magnetic order is undecided, since the lowest states are too close to rank with confidence. DFT often gives a metal weak moments that the real one lacks, so this one's may not be real."]}, "run_times": {"this_property": ["r²SCAN single point with electric field gradients, 2 runs (13 atoms, spin-polarised): 52 s (7×7×7 k-mesh) and 56 s (9×9×9 k-mesh) on 16 vCPUs (AMD EPYC)."]}}